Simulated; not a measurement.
{"series": "Ions by the loss of Cp from TiCpBrₙ, in the gas", "what_changes": "the number of Br ligands, n", "about": "These values are gathered from the members' own records, and the series may have further members that aren't given here. A pair of members is compared in the methods that have both. The methods disagree on it if two put it in opposite orders, each by more than any stated margin, and it's otherwise too close to tell if one is within that margin. Signs are counted likewise. A percentage is null where the mean size is within the margin. Agreement between methods doesn't show that they're right.", "quantities": [{"quantity": "the threshold at 0 K of dissociative attachment, with the electron on what is lost, in eV", "methods_and_checks": ["A threshold is the least energy that an electron has to bring for the parts at rest, with no barrier or resonance calculated, and a negative one means that the step gives out energy. Single points in PySCF, in a triple-zeta basis with diffuse functions (quadruple zeta for CCSD(T)), on ωB97X-D3(BJ) structures, with a shared spin–orbit shift and, unless the value is vertical, zero-point energy. A member may never have been made. Each ion has the lowest form that any start reached. Other isomers weren't searched for, and may lie lower. Thresholds of attachment aren't checked against measurements."], "members": [{"member": "e⁻ + TiCp → Ti + Cp⁻", "note": "The methods disagree on the spin of Ti: the quintet is lower in r²SCAN-D4, by up to 0.37 eV. The relaxed Ti is taken as the triplet in every method. The doublet of TiCp lies too close to its quartet to be sure of its spin.", "ωB97M-V": 1.6, "PBE0-D3(BJ)": 2.06, "r²SCAN-D4": 2.38, "B2GP-PLYP-D3(BJ)": 1.66, "CCSD(T)": 1.79}, {"member": "e⁻ + TiCpBr → TiBr + Cp⁻", "ωB97M-V": 2.84, "PBE0-D3(BJ)": 2.82, "r²SCAN-D4": 2.77, "B2GP-PLYP-D3(BJ)": 2.9, "CCSD(T)": 3.1}, {"member": "e⁻ + TiCpBr2 → TiBr2 + Cp⁻", "ωB97M-V": 2.12, "PBE0-D3(BJ)": 2.25, "r²SCAN-D4": 2.33, "B2GP-PLYP-D3(BJ)": 2.31, "CCSD(T)": 2.47}, {"member": "e⁻ + TiCpBr3 → TiBr3 + Cp⁻", "ωB97M-V": 1.21, "PBE0-D3(BJ)": 1.41, "r²SCAN-D4": 1.54, "B2GP-PLYP-D3(BJ)": 1.81}], "agreement": {"margin": 0.05, "all methods": {"on_each_member's_sign": {"agree": 4, "disagree": 0}, "on_each_pair's_order": {"agree": 4, "disagree": 1, "too_close_to_tell": 1}}, "PBE0-D3(BJ) against ωB97M-V": {"on_each_member's_sign": {"agree": 4, "disagree": 0}, "on_each_pair's_order": {"agree": 6, "disagree": 0}, "mean_difference": 0.192, "mean_absolute_difference_as_percent_of_the_mean_size": 10.4, "mean_absolute_difference_in_changes_between_members_as_percent_of_their_mean_size": 27.9}, "r²SCAN-D4 against ωB97M-V": {"on_each_member's_sign": {"agree": 4, "disagree": 0}, "on_each_pair's_order": {"agree": 5, "disagree": 0, "too_close_to_tell": 1}, "mean_difference": 0.312, "mean_absolute_difference_as_percent_of_the_mean_size": 17.9, "mean_absolute_difference_in_changes_between_members_as_percent_of_their_mean_size": 49.4}, "B2GP-PLYP-D3(BJ) against ωB97M-V": {"on_each_member's_sign": {"agree": 4, "disagree": 0}, "on_each_pair's_order": {"agree": 5, "disagree": 1}, "mean_difference": 0.227, "mean_absolute_difference_as_percent_of_the_mean_size": 11.7, "mean_absolute_difference_in_changes_between_members_as_percent_of_their_mean_size": 32.3}, "CCSD(T) against ωB97M-V": {"on_each_member's_sign": {"agree": 3, "disagree": 0}, "on_each_pair's_order": {"agree": 3, "disagree": 0}, "mean_difference": 0.267, "mean_absolute_difference_as_percent_of_the_mean_size": 12.2, "mean_absolute_difference_in_changes_between_members_as_percent_of_their_mean_size": 12.9}}}, {"quantity": "the threshold at 0 K of dissociative ionisation, in eV", "methods_and_checks": ["A threshold is the least energy that an electron has to bring for the parts at rest, with no barrier or resonance calculated, and a negative one means that the step gives out energy. Single points in PySCF, in a triple-zeta basis with diffuse functions (quadruple zeta for CCSD(T)), on ωB97X-D3(BJ) structures, with a shared spin–orbit shift and, unless the value is vertical, zero-point energy. A member may never have been made. Each ion has the lowest form that any start reached. Other isomers weren't searched for, and may lie lower. The check that follows covers only the members that are marked as within it. On 16 measured thresholds of dissociative ionisation (of halomethanes, three hydrides and three carbonyls), ωB97M-V is off by a mean of 0.25 eV (2.1%), which passes the limit of 3% that was set beforehand, as do its trends."], "members": [{"member": "e⁻ + TiCp → Ti⁺ + Cp + 2 e⁻", "note": "ωB97M-V is 0.70 eV from CCSD(T) for this value, so the main value is unsure. The doublet of TiCp lies too close to its quartet to be sure of its spin.", "ωB97M-V": 9.98, "PBE0-D3(BJ)": 10.2, "r²SCAN-D4": 10.18, "B2GP-PLYP-D3(BJ)": 10.31, "CCSD(T)": 10.68}, {"member": "e⁻ + TiCpBr → TiBr⁺ + Cp + 2 e⁻", "note": "ωB97M-V is 0.37 eV from CCSD(T) for this value, so the main value is unsure. In r²SCAN-D4, TiBr⁺ slid away from the electronic state that it started in.", "ωB97M-V": 11.52, "PBE0-D3(BJ)": 11.58, "r²SCAN-D4": 11.49, "B2GP-PLYP-D3(BJ)": 11.67, "CCSD(T)": 11.9}, {"member": "e⁻ + TiCpBr2 → TiBr2⁺ + Cp + 2 e⁻", "ωB97M-V": 12.01, "PBE0-D3(BJ)": 11.95, "r²SCAN-D4": 11.83, "B2GP-PLYP-D3(BJ)": 12.12, "CCSD(T)": 12.28}, {"member": "e⁻ + TiCpBr3 → TiBr3⁺ + Cp + 2 e⁻", "ωB97M-V": 11.94, "PBE0-D3(BJ)": 11.82, "r²SCAN-D4": 11.6, "B2GP-PLYP-D3(BJ)": 11.95}], "agreement": {"margin": 0.05, "all methods": {"on_each_member's_sign": {"agree": 4, "disagree": 0}, "on_each_pair's_order": {"agree": 6, "disagree": 0}}, "PBE0-D3(BJ) against ωB97M-V": {"on_each_member's_sign": {"agree": 4, "disagree": 0}, "on_each_pair's_order": {"agree": 6, "disagree": 0}, "mean_difference": 0.025, "mean_absolute_difference_as_percent_of_the_mean_size": 1.0, "mean_absolute_difference_in_changes_between_members_as_percent_of_their_mean_size": 17.5}, "r²SCAN-D4 against ωB97M-V": {"on_each_member's_sign": {"agree": 4, "disagree": 0}, "on_each_pair's_order": {"agree": 6, "disagree": 0}, "mean_difference": -0.0875, "mean_absolute_difference_as_percent_of_the_mean_size": 1.7, "mean_absolute_difference_in_changes_between_members_as_percent_of_their_mean_size": 27.2}, "B2GP-PLYP-D3(BJ) against ωB97M-V": {"on_each_member's_sign": {"agree": 4, "disagree": 0}, "on_each_pair's_order": {"agree": 6, "disagree": 0}, "mean_difference": 0.15, "mean_absolute_difference_as_percent_of_the_mean_size": 1.3, "mean_absolute_difference_in_changes_between_members_as_percent_of_their_mean_size": 15.4}, "CCSD(T) against ωB97M-V": {"on_each_member's_sign": {"agree": 3, "disagree": 0}, "on_each_pair's_order": {"agree": 3, "disagree": 0}, "mean_difference": 0.45, "mean_absolute_difference_as_percent_of_the_mean_size": 4.0, "mean_absolute_difference_in_changes_between_members_as_percent_of_their_mean_size": 21.2}}}, {"quantity": "the threshold at 0 K of dissociative attachment, with the electron on what remains, in eV", "methods_and_checks": ["A threshold is the least energy that an electron has to bring for the parts at rest, with no barrier or resonance calculated, and a negative one means that the step gives out energy. Single points in PySCF, in a triple-zeta basis with diffuse functions (quadruple zeta for CCSD(T)), on ωB97X-D3(BJ) structures, with a shared spin–orbit shift and, unless the value is vertical, zero-point energy. A member may never have been made. Each ion has the lowest form that any start reached. Other isomers weren't searched for, and may lie lower. Thresholds of attachment aren't checked against measurements."], "members": [{"member": "e⁻ + TiCp → Ti⁻ + Cp", "note": "ωB97M-V is 0.37 eV from CCSD(T) for this value, so the main value is unsure. The doublet of TiCp lies too close to its quartet to be sure of its spin.", "ωB97M-V": 3.33, "PBE0-D3(BJ)": 3.4, "r²SCAN-D4": 3.24, "B2GP-PLYP-D3(BJ)": 3.61, "CCSD(T)": 3.7}, {"member": "e⁻ + TiCpBr → TiBr⁻ + Cp", "ωB97M-V": 3.4, "PBE0-D3(BJ)": 3.52, "r²SCAN-D4": 3.52, "B2GP-PLYP-D3(BJ)": 3.54, "CCSD(T)": 3.56}, {"member": "e⁻ + TiCpBr2 → TiBr2⁻ + Cp", "note": "The methods disagree on the spin of TiBr2⁻: in CCSD(T) the doublet, at the neutral's structure, is 0.09 eV below the relaxed quartet that is given, in electronic energy. The methods disagree on the spin of TiBr2⁻: the doublet is lower in ωB97M-V, by up to 0.08 eV. The relaxed TiBr2⁻ is taken as the quartet in every method. ωB97M-V is 0.47 eV from CCSD(T) for this value, so the main value is unsure.", "ωB97M-V": 2.5, "PBE0-D3(BJ)": 2.49, "r²SCAN-D4": 2.49, "B2GP-PLYP-D3(BJ)": 2.8, "CCSD(T)": 2.97}, {"member": "e⁻ + TiCpBr3 → TiBr3⁻ + Cp", "note": "ωB97M-V lies 0.34 eV outside the other functionals' range for this value, so the main value is unsure. In smaller compounds of transition metals where it did so, CCSD(T) usually lay towards the others.", "ωB97M-V": 0.55, "PBE0-D3(BJ)": 0.88, "r²SCAN-D4": 1.19, "B2GP-PLYP-D3(BJ)": 1.47}], "agreement": {"margin": 0.05, "all methods": {"on_each_member's_sign": {"agree": 4, "disagree": 0}, "on_each_pair's_order": {"agree": 5, "disagree": 1}}, "PBE0-D3(BJ) against ωB97M-V": {"on_each_member's_sign": {"agree": 4, "disagree": 0}, "on_each_pair's_order": {"agree": 6, "disagree": 0}, "mean_difference": 0.128, "mean_absolute_difference_as_percent_of_the_mean_size": 5.4, "mean_absolute_difference_in_changes_between_members_as_percent_of_their_mean_size": 11.4}, "r²SCAN-D4 against ωB97M-V": {"on_each_member's_sign": {"agree": 4, "disagree": 0}, "on_each_pair's_order": {"agree": 6, "disagree": 0}, "mean_difference": 0.165, "mean_absolute_difference_as_percent_of_the_mean_size": 8.8, "mean_absolute_difference_in_changes_between_members_as_percent_of_their_mean_size": 24.7}, "B2GP-PLYP-D3(BJ) against ωB97M-V": {"on_each_member's_sign": {"agree": 4, "disagree": 0}, "on_each_pair's_order": {"agree": 5, "disagree": 1}, "mean_difference": 0.41, "mean_absolute_difference_as_percent_of_the_mean_size": 16.8, "mean_absolute_difference_in_changes_between_members_as_percent_of_their_mean_size": 25.2}, "CCSD(T) against ωB97M-V": {"on_each_member's_sign": {"agree": 3, "disagree": 0}, "on_each_pair's_order": {"agree": 2, "disagree": 1}, "mean_difference": 0.333, "mean_absolute_difference_as_percent_of_the_mean_size": 10.8, "mean_absolute_difference_in_changes_between_members_as_percent_of_their_mean_size": 34.4}}}]}